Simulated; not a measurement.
{"formula": "Co2SiO4", "space_group": "Imma", "property": "magnetic ordering temperature, exchange couplings and magnons", "method": {"name": "r²SCAN+U (U = 2.3 eV on Co) fit to collinear orders' energies, with a classical Monte Carlo", "program": "The DFT code and UppASD 6.0.2", "known_error": "On oxides and fluorides with a U it was mostly too low, and came within a quarter of the measured ordering temperature for 7 of 9 in our first test but only 1 of 11 in a second, where it gave 0.1 to 2 times the measured one, and it was far too high for a ferromagnetic iodide."}, "notes": ["These values belong to the calculated collinear order, which may well not be the real one, and another order would have others.", "The couplings are from the energies of collinear orders, with the relaxed crystal held. 22 runs were made, in cells of up to 112 atoms. The k-meshes have 8 to 16 points.", "The model leaves out anisotropy, which can hold a collinear order against a small gain.", "The Curie–Weiss temperature is much rougher than an ordering temperature, and can have the wrong sign where couplings compete.", "A coupling's neighbours are the number of such pairs that an atom of its first site has, on average.", "With the same couplings, quantum spins S would have mean-field and Curie–Weiss temperatures (S + 1)/S times as large as these classical ones.", "With a U the couplings and magnons may still be too strong. Classical spins order too low, which can hide that in the temperature.", "An element's sites are numbered as they come in the structure.", "The remaining notes are on the crystal's structure and ground state.", "The measured crystal that matches it was made under high pressure, and may be only metastable at normal pressure.", "A real form can lie above another if it is made at high pressure or temperature. DFT can also misrank two forms, as r²SCAN puts rutile above anatase, and hcp Co above bcc.", "In our tests on oxides, the gap in r²SCAN with a U missed measured ones by 0.5 eV on average, and was about as often too wide as too narrow.", "r²SCAN+U can choose the wrong magnetic order, or give one to a crystal that really has none."], "caution": "Some of these results are doubtful; see the notes after them.", "structure": {"cell": {"a": 5.762, "b": 11.542, "c": 8.33}, "sites": [["Co", "4a", 0, 0, 0], ["Co", "4e", 0, 0.25, 0.0274], ["Co", "8g", 0.25, 0.624, 0.25], ["Si", "8h", 0, 0.1214, 0.3837], ["O", "4e", 0, 0.25, 0.2854], ["O", "4e", 0, 0.25, 0.7813], ["O", "8h", 0, 0.014, 0.2562], ["O", "16j", 0.2353, 0.1229, 0.4934]], "relaxed_in": "r²SCAN+U (U = 2.3 eV on Co)", "starting_structure": "a measured one from the Crystallography Open Database"}, "values": {"neel_temperature_K": null, "mean_field_temperature_K": null, "curie_weiss_temperature_K": 3.4, "model_keeps_the_order": false, "magnon_bandwidth_meV": null, "mean_spins_with_what_they_induce_μB": {"Co1": 3.0, "Co2": 3.0, "Co3": 3.0}, "chief_couplings": [{"pair": "Co3–Co3", "distance_Å": 2.88, "neighbours": 2, "spins": "parallel", "J_meV": 2.9}, {"pair": "Co3–Co3", "distance_Å": 4.09, "neighbours": 2, "spins": "opposed", "J_meV": -13.3}, {"pair": "Co1–Co2", "distance_Å": 2.88, "neighbours": 1, "spins": "half opposed", "J_meV": 3.7}, {"pair": "Co1–Co2", "distance_Å": 2.91, "neighbours": 1, "spins": "half opposed", "J_meV": 3.7}, {"pair": "Co1–Co2", "distance_Å": 5.67, "neighbours": 4, "spins": "half opposed", "J_meV": -1.1}, {"pair": "Co1–Co3", "distance_Å": 2.91, "neighbours": 4, "spins": "parallel", "J_meV": 3.5}, {"pair": "Co2–Co3", "distance_Å": 3.09, "neighbours": 4, "spins": "half opposed", "J_meV": 1.3}]}, "measured": ["Measured on Co2SiO4 (orthorhombic, Pnma): Curie-Weiss temperature -65 K."], "ground_state": {"method": "r²SCAN+U", "program": "dft", "energy_above_hull_meV_per_atom": 23, "magnetic_order": "antiferromagnetic"}, "notes_on_the_results": {"notes": ["They are fitted to E = −Σ J e·e over pairs of unit vectors, so a positive J favours parallel spins. There are 16 couplings, out to 5.8 Å, which take in those of longer bonds. Of the couplings, 10 are too small to tell from none, and taken as none. The fit has no separate term for 3 bonds within that reach, the shortest at 5.76 Å, so their couplings are either missing or taken in by others. The fit misses the energies by 0.52 meV per spin, where those energies span 22 meV per spin. With only 7 of the couplings it misses by 0.99, so the others may be standing in for something else, and the results are rough.", "All of one atom's couplings add up to: Co1 +14.1, Co2 0.00, Co3 +39.5 meV. In such a sum each counts as positive where it favours this order. In the model, parallel spins lie 11 meV per spin above this order, with the structure held.", "Cooled in UppASD, the model ends in a spiral or canted state, 1.1 meV per spin below this order. That gain is 8.6% of the cooled state's energy. In that state the Co1–Co3 pairs at 2.91 Å that are parallel in this order have a mean cosine of +0.76, and the Co1–Co2 pairs at 5.67 Å that are parallel in this order have a mean cosine of −0.65.", "In a classical Monte Carlo (UppASD) the cooled state orders at 65 K, against 136 K in mean field. Since that state isn't the collinear order that was calculated, neither of its temperatures is given as a value.", "The remaining notes are on the crystal's structure and ground state.", "The crystal lies 23 meV per atom above another structure of this formula, one from the Materials Project in space group Pnma."]}, "run_times": {"this_property": ["r²SCAN+U single point, 22 runs (spin-polarised): from 26 s (56 atoms, 16 k-points) to 2.2 min (112 atoms, 12 k-points) on 16 vCPUs (AMD EPYC), summing to 21 min.", "UppASD, classical Heisenberg Monte Carlo temperature scan with the model's ground state (16 spins and 72 couplings per cell, supercells of some thousands of spins): 50 s on 16 vCPUs (AMD EPYC).", "Together these used 5.8 vCPU-hours."]}}